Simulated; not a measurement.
{"formula": "Ca3Mg7Zn2", "space_group": "R-3m", "property": "optical response and colour of a metal", "method": {"name": "r²SCAN", "program": "dft", "known_error": "In our tests on 21 metals, its reflectance near 633 nm missed the measured one by 4 percentage points in the median, but by 19 to 28 in copper, TiN and AuAl₂, and in an earlier test by 38 in VN."}, "notes": ["The spectrum is that of independent particles, without local fields or spin–orbit coupling. The free electrons' damping isn't calculated, but taken as 0.1 eV. The transitions between bands are smeared by 0.1 eV, and their lifetimes, which would smooth peaks and dips, are left out.", "A reflectance is a flat surface's at normal incidence, and the colour is that of its mirror reflection in daylight. They and ε are means over polarisations. The film is free-standing and has that mean ε, and the sunlight is AM1.5G. The sphere is far smaller than the wavelength, and a value for a range is a mean over photon energy.", "The lowest plasmon is taken as the first energy at which ε₁ rises through zero with an ε₂ under 2, or under 5 if that zero is sharp. The strongest peak of energy loss can lie far higher. Over 8 eV ε₁ often grazes zero, so the plasmon can be many eV wide, and another zero could have counted. Its energy hasn't been tested against measurement."], "values": {"unscreened_plasma_energy_of_free_electrons_eV": 4.57, "least_unscreened_plasma_energy_over_polarisations_eV": 4.34, "polarisation_of_plasmon_and_onset": "along c", "lowest_plasmon_eV": 10.56, "interband_onset_eV": null, "reflectance_percent": {"450 nm": 69, "550 nm": 73, "633 nm": 77, "650 nm": 77}, "permittivity_at_633_nm": {"ε1": -14, "ε2": 9.3}, "interband_ε2": {"0.5 eV": 128, "0.75 eV": 63, "1 eV": 43, "1.25 eV": 21, "1.5 eV": 12, "2 eV": 8.9, "3 eV": 5.5, "5 eV": 2.6}, "plasmonic_quality_−ε1/ε2_at_633_nm": 1.5, "colour_CIELAB": {"L*": 88, "a*": 1, "b*": 3, "C*": 4}, "sunlight_absorbed_by_an_opaque_piece_percent": 21, "daylight_through_a_10_nm_film_percent": 37, "width_of_hyperbolic_range_eV": 0.0, "absorption_of_a_small_sphere_in_water_um2_per_um3": {"400 to 700 nm": 23, "700 to 1350 nm": 2.6}, "mean_interband_ε2_from_800_to_2500_nm": 46}, "structure": {"cell": {"a": 6.103, "c": 28.323}, "sites": [["Ca", "3a", 0, 0, 0], ["Ca", "6c", 0, 0, 0.1437], ["Mg", "3b", 0, 0, 0.5], ["Mg", "18h", 0.1658, 0.8342, 0.2568], ["Zn", "6c", 0, 0, 0.3336]], "relaxed_in": "r²SCAN", "starting_structure": "a calculated one from the Alexandria database"}, "ground_state": {"method": "r²SCAN", "program": "dft", "energy_above_hull_meV_per_atom": 31, "magnetic_order": "none"}, "notes_on_the_results": {"notes": ["The free electrons' plasma energy is 4.57 eV (4.3 across c and 5.0 along c). The plasmon is given for light polarised along c, where the crystal conducts best. With the transitions between bands, the lowest plasmon lies at 10.56 eV, where that polarisation's ε₁ rises through zero and ε₂, with the free electrons' part, is 0.16.", "For light polarised along c, the ε₂ of the transitions between bands is already over 1 at 0.3 eV, the lowest energy that is looked at, so no onset is given. A clear window, in which it stays under 1 just above the plasmon, is looked for only where the plasmon lies under 5 eV.", "At 633 nm, depending on the polarisation, it reflects 76% across c and 78% along c, a contrast of 2 points.", "The absorption of a small sphere of it in water has no strong, clear peak between 0.5 and 5 eV, but rises to 199 μm² per μm³ by 5 eV. The sphere's plasmon needs ε₁ near −3.5 and a small ε₂."]}, "run_times": {"this_property": ["r²SCAN single point with independent-particle optics (12 atoms, 196 k-points, 165 bands, k·p interpolation between the k-points): 2.1 min on 4 vCPUs (AMD EPYC)."]}}